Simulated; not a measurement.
{"formula": "La5Sn3Br", "space_group": "P6_3/mcm", "property": "orbital make-up of the electronic states", "method": {"name": "r²SCAN, with Löwdin's projections of the states", "program": "our DFT code", "known_error": "In our tests on 61 crystals, our DFT code and VASP agreed within 0.05 eV on a centre and 1 point on a share nine times in ten, but another choice of orbitals often changes a share by 10 to 60% of itself, and typically moves a centre by 0.1 eV, or by 0.3 for an early metal's d and 0.7 for a metal's p."}, "notes": ["Our DFT code projects the states on free atoms' orbitals, made orthogonal by Löwdin's method, and our own script averages over energy, so counts and shares are approximate.", "A shell's centre is the mean energy of the middle 80% of its filled states, over all its element's atoms, and its marks are the means around their 10% and 90% points. Its count includes its share of the bonds, so a formally empty shell has one too.", "Energies are from the Fermi level, and states are counted down to −12 eV, or −17 for La 5d, Sn 5s, Sn 5p and Br 4p. A shell may have gaps between its marks, so its centre is a mean and needn't be a level. Weight in a distant band can pull a mark far out, and the centre too.", "Densities of states are of both spins, and are converged to about 5%, except beside narrow peaks and in dips. Those at the Fermi level are averaged over about 0.1 eV, so beside a steep edge they take in its tail.", "The rest of the states lies in shells that aren't named, such as most elements' outer s, or in no orbital, as between the atoms. Most metals' empty p shells aren't projected on, so their neighbours' counts and shares take in part of that weight.", "The d shell of La is wide enough to take in part of the neighbours' states, so its weight in the filled states and at the Fermi level can be too high.", "The f shell of La is empty in the free atom, so its count is mixed in from other states, and its weight in the filled states and at the Fermi level depends much on the projection.", "These states are calculated without spin–orbit coupling, which would split Br 4p and Sn 5p.", "The remaining notes are on the crystal's structure and ground state.", "r²SCAN can give a metal moments that are too large, or that the real one lacks, and can choose the wrong order."], "structure": {"cell": {"a": 9.71, "c": 7.042}, "sites": [["La", "4d", "1/3", "2/3", 0], ["La", "6g", 0.2698, 0, 0.25], ["Sn", "6g", 0.6138, 0, 0.25], ["Br", "2b", 0, 0, 0]], "relaxed_in": "r²SCAN", "starting_structure": "a measured one from the Crystallography Open Database"}, "values": {"filled_shells": {"La 5d": {"electrons_per_atom": 2.0, "centre_eV": -1.79, "lower_mark_eV": -6.3, "upper_mark_eV": -0.3}, "La 4f": {"electrons_per_atom": 0.1, "centre_eV": -1.26, "lower_mark_eV": -4.7, "upper_mark_eV": -0.3}, "Sn 5s": {"electrons_per_atom": 1.4, "centre_eV": -6.85, "lower_mark_eV": -7.3, "upper_mark_eV": -5.9}, "Sn 5p": {"electrons_per_atom": 3.0, "centre_eV": -1.49, "lower_mark_eV": -2.4, "upper_mark_eV": -0.6}, "Br 4p": {"electrons_per_atom": 5.1, "centre_eV": -6.0, "lower_mark_eV": -6.9, "upper_mark_eV": -4.9}}, "states_at_the_fermi_level_per_eV_per_atom": 0.41, "mean_states_per_eV_per_atom_in_ranges_from_the_fermi_level": {"−1.5 to 0 eV": 0.83, "−0.3 to 0 eV": 0.5, "0 to 0.3 eV": 0.42, "0 to 1.5 eV": 0.95}, "shares_at_the_fermi_level_percent": {"La 5d": 80, "Sn 5p": 8, "La 4f": 7, "the rest": 4}, "states_at_the_fermi_level_per_eV_per_atom_of_its_element": {"La 5d": 0.6, "La 4f": 0.052, "Sn 5s": 0.003, "Sn 5p": 0.1, "Br 4p": 0.015}}, "ground_state": {"method": "r²SCAN", "program": "our DFT code", "energy_above_hull_meV_per_atom": 0, "magnetic_order": "ferromagnetic"}, "notes_on_the_results": {"notes": ["Within 1.5 eV of the Fermi level the density of states, per eV and atom and averaged over about 0.1 eV, is highest (2.64) at the upper end of that range. Within 1.5 eV of the Fermi level it is lowest (0.38) at +0.05 eV."]}, "run_times": {"this_property": ["Our DFT code, r²SCAN single point with density of states (18 atoms, 5×5×5 k-mesh, 640-point k-mesh for the density of states, spin-polarised): 1.7 min on 16 vCPUs (AMD EPYC)."]}}